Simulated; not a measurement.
{"property": "the equilibrium shape of a monolayer island, and the repulsion between steps, from series of vicinal faces", "crystal": "fcc Al", "terrace": "(100)", "series": ["Steps on Al(100), by the step's direction"], "method": "Plane-wave PAW DFT in VASP 6.6.1, in r²SCAN+rVV10, PBEsol, RPBE and LDA, with the dataset Al (made for PBE), a cutoff of 400 eV and 0.6 eV of first-order Methfessel–Paxton smearing, from which the energies are extrapolated to none. In rVV10, b is 11.95. PBEsol relaxed the atoms, keeping their symmetry, until no force passed 0.010 eV/Å, with rough real-space projectors and 48 to 200 k-points in the whole zone. Each method's energy is a single point on that structure, stretched to the method's own bulk lattice, on 144 to 561 k-points in PBEsol and as dense a mesh in the others. Each slab's energy includes a small correction for the truncation of its Ewald sum. The runs have no spin. There is no spin–orbit, zero-point or thermal term. No reconstruction was tried, though some real faces and edges have one. The slabs are about 24 Å thick.", "definitions": "A step's energy is that of a vicinal face, which is a regular staircase of steps one layer high, less that of its terraces, from flat slabs, for each length of step. Where an edge can end in several ways the lowest counts. Elastic and dipolar forces between steps add a strength over the squared width to the lone step's energy. The fit takes that form. Its ± adds in quadrature its standard error, from few points, and its change when the terraces' energy comes from the two flat slabs of the nearest thicknesses in place of a line through all. It leaves out other errors that the points share. These terraces are narrow, and electronic interactions, which can have either sign, may outweigh that term, so a strength isn't resolved if it's within about three errors of zero, or if the energies change little more with the width than in the numerical checks. The ratios and the shape use each step's widest terraces, and not the fit. The shape is Wulff's construction for a large island one layer high at 0 K, from these directions alone. At real temperatures kinks round its corners.", "known_errors": "This method missed our check against eight ratios of step energies from measured island shapes, which are at finite temperature. r²SCAN+rVV10's median error was 14% (PBEsol 12%, LDA 10%, RPBE 21%), against our mark of 5%, and 15% for guessing that all steps are alike. It was within 7% on Cu(111), Cu(100), Al(111) and Pb(111), and 22% high on Pt(111). Those figures are for Al's first slabs, which were 18 Å thick. At 24 Å, with a denser k-mesh and wider smearing, r²SCAN+rVV10's ratio for Al(111) goes from 3% low to 7% low, which puts the wrong step lowest. In PBEsol tests, steps' energies on Cu(111), Cu(100), Ru(0001), Mo(110) and Ir(111) stayed within ±1.5% in slabs 16 to 24 Å thick. Al's were up to 17% higher at 18 Å than at 24 Å with a denser k-mesh and wider smearing. From 24 to 36 Å, four of Al's then stayed within ±3%. One on Ir(110) varied by ±9% from 18 to 30 Å, one on Pb(100) by ±10% from 18 to 24 Å, and one on Pb(111) by ±13% from 18 to 36 Å. On wide terraces of Cu and Ag, a k-mesh 1.7 times as dense each way moved them by 1 to 3%. So a ratio within about 5% of one isn't resolved.", "steps": {"the step along [010]": {"vicinal_faces": ["(301)", "(401)", "(501)", "(701)"], "terraces'_widths_in_PBEsol_ang": [6.0, 8.0, 10.0, 14.1], "energies_meV_per_ang": {"r²SCAN+rVV10": [62.3, 59.3, 59.1, 58.8], "PBEsol": [60.4, 57.5, 57.1, 56.6], "RPBE": [46.8, 43.9, 43.6, 43.4], "LDA": [59.4, 56.3, 55.9, 55.5]}, "each_one's_largest_change_in_PBEsol_on_a_thinner_slab_or_a_coarser_k_mesh_meV_per_ang": [1.0, 0.3, 1.5, 4.0], "fitted_lone_step's_energy_meV_per_ang": {"r²SCAN+rVV10": "57.5 ± 1.4", "PBEsol": "55.4 ± 0.6", "RPBE": "42.2 ± 0.7", "LDA": "54.2 ± 0.7"}, "fitted_strength_of_repulsion_meV_ang": {"r²SCAN+rVV10": "157 ± 49", "PBEsol": "172 ± 31", "RPBE": "160 ± 38", "LDA": "176 ± 35"}, "sides_that_symmetry_makes_alike": 4, "share_of_the_island's_outline_percent": {"r²SCAN+rVV10": 7, "PBEsol": 0, "RPBE": 0, "LDA": 1}}, "the step along [011]": {"vicinal_faces": ["(3 -1 1)", "(5 -1 1)", "(7 -1 1)", "(11 -1 1)"], "terraces'_widths_in_PBEsol_ang": [4.3, 7.1, 9.9, 15.6], "energies_meV_per_ang": {"r²SCAN+rVV10": [45.4, 46.1, 44.9, 43.6], "PBEsol": [42.8, 43.3, 41.4, 40.0], "RPBE": [30.8, 31.5, 29.7, 28.6], "LDA": [42.3, 42.8, 40.9, 39.4]}, "each_one's_largest_change_in_PBEsol_on_a_thinner_slab_or_a_coarser_k_mesh_meV_per_ang": [1.8, 0.8, 1.5, 5.1], "fitted_lone_step's_energy_meV_per_ang": {"r²SCAN+rVV10": "44.5 ± 1.4", "PBEsol": "40.9 ± 1.1", "RPBE": "29.4 ± 1.0", "LDA": "40.4 ± 1.1"}, "fitted_strength_of_repulsion_meV_ang": {"r²SCAN+rVV10": "23 ± 32", "PBEsol": "44 ± 35", "RPBE": "34 ± 33", "LDA": "43 ± 36"}, "sides_that_symmetry_makes_alike": 4, "share_of_the_island's_outline_percent": {"r²SCAN+rVV10": 93, "PBEsol": 100, "RPBE": 100, "LDA": 99}}}, "lowest_step": {"r²SCAN+rVV10": "the step along [011]", "PBEsol": "the step along [011]", "RPBE": "the step along [011]", "LDA": "the step along [011]"}, "ratios_of_energies_to_that_of_the step along [011]": {"the step along [010]": {"r²SCAN+rVV10": 1.35, "PBEsol": 1.42, "RPBE": 1.52, "LDA": 1.41}}, "island's_greatest_width_divided_by_its_least": {"r²SCAN+rVV10": 1.35, "PBEsol": 1.41, "RPBE": 1.41, "LDA": 1.41}, "bulk_lattices_ang": {"r²SCAN+rVV10": {"a": 3.983}, "PBEsol": {"a": 4.016}, "RPBE": {"a": 4.061}, "LDA": {"a": 3.99}}, "doubts": ["Some of these results are doubtful; see the notes after them."], "notes_on_the_results": {"doubts": ["Of the (401) face: The thinner slab moves PBEsol's dipole of 0.030 debye by 0.011, so the dipoles are only rough.", "Of the (501) face: The thinner slab moves PBEsol's dipole of 0.037 debye by 0.014, so the dipoles are only rough.", "Of the (701) face: The thinner slab moves PBEsol's dipole of 0.033 debye by 0.023, so the dipoles are only rough.", "Of the (3 -1 1) face: The thinner slab moves PBEsol's dipole of 0.024 debye by 0.011, so the dipoles are only rough.", "Of the (5 -1 1) face: The thinner slab moves PBEsol's dipole of 0.020 debye by 0.008, so the dipoles are only rough.", "Of the (7 -1 1) face: The thinner slab moves PBEsol's dipole of 0.021 debye by 0.009, so the dipoles are only rough.", "Of the (11 -1 1) face: A numerical check moves PBEsol's 114 meV by 14 meV, so the values may be off by about as much. The thinner slab moves PBEsol's dipole of 0.020 debye by 0.023, so the dipoles are only rough."]}, "run_times": ["r²SCAN+rVV10 fit of a bulk lattice, in VASP (1 atoms): 88 s on 16 vCPUs (AMD EPYC).", "PBEsol fit of a bulk lattice, in VASP (1 atoms): 15 s on 16 vCPUs (AMD EPYC).", "RPBE fit of a bulk lattice, in VASP (1 atoms): 16 s on 16 vCPUs (Intel Xeon).", "LDA fit of a bulk lattice, in VASP (1 atoms): 16 s on 16 vCPUs (AMD EPYC).", "PBEsol relaxation of a slab, in VASP, 11 runs (31 to 84 atoms): 139 to 670 s each on 32 vCPUs (AMD EPYC, Intel Xeon).", "r²SCAN+rVV10 single point of a slab, in VASP, 6 runs (36 to 84 atoms): 1,462 to 3,540 s each on 32 vCPUs (AMD EPYC, Intel Xeon).", "PBEsol relaxation of a slab, in VASP, 18 runs (7 to 30 atoms): 78 to 549 s each on 16 vCPUs (AMD EPYC, Intel Xeon).", "r²SCAN+rVV10 single point of a slab, in VASP, 19 runs (7 to 30 atoms): 159 to 1,488 s each on 16 vCPUs (AMD EPYC, Intel Xeon).", "PBEsol single point of a slab, in VASP, 17 runs (31 to 84 atoms): 232 to 2,106 s each on 32 vCPUs (AMD EPYC, Intel Xeon).", "PBEsol single point of a slab, in VASP, 20 runs (7 to 30 atoms): 75 to 534 s each on 16 vCPUs (AMD EPYC, Intel Xeon).", "RPBE single point of a slab, in VASP, 6 runs (36 to 84 atoms): 501 to 2,032 s each on 32 vCPUs (AMD EPYC, Intel Xeon).", "RPBE single point of a slab, in VASP, 15 runs (7 to 30 atoms): 56 to 985 s each on 16 vCPUs (AMD EPYC, Intel Xeon).", "LDA single point of a slab, in VASP, 6 runs (36 to 84 atoms): 426 to 1,826 s each on 32 vCPUs (AMD EPYC, Intel Xeon).", "LDA single point of a slab, in VASP, 15 runs (7 to 30 atoms): 46 to 950 s each on 16 vCPUs (AMD EPYC, Intel Xeon)."]}